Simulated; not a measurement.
{"formula": "Hf2CuSb3", "space_group": "P-4m2", "property": "surface energy and work function", "of": {"face": "(0 0 1)", "termination": "Sb, with Hf at 0.97 Å beneath it as cut"}, "method": {"name": "r²SCAN on a slab", "program": "dft", "known_error": "In our r²SCAN tests, work functions were 0.2 eV too low on average and up to 0.7 (37 faces of 16 crystals), and five elements' mean surface energies within 21% of measurement; compounds' are untested."}, "notes": ["The surface stress is rough: in our test on one face of a metal, it went from 0.8 to 1.9 N/m with the mesh and the thickness.", "The cut breaks 13.1 Hf–Sb (3.08 Å) bonds per nm², for the two new faces together.", "The slab is bare and stoichiometric. A learned potential (PET-OMat) chose its cut and starting positions, from which r²SCAN relaxed it. A reconstruction may have been missed, and no other thickness was tried.", "The values leave out spin–orbit coupling."], "values": {"surface_energy_J_per_m2": 0.7, "work_function_eV": 4.67, "tensile_surface_stress_averaged_over_directions_N_per_m": 0.9, "outer_atoms_move_out_from_slab_middle_A": {"Sb": -0.08}}, "structure": {"cell": {"a": 3.903, "c": 8.548}, "sites": [["Hf", "2g", 0, 0.5, 0.2631], ["Cu", "1a", 0, 0, 0], ["Sb", "1b", 0.5, 0.5, 0], ["Sb", "2g", 0, 0.5, 0.6237]], "relaxed_in": "r²SCAN", "starting_structure": "a measured one from the Crystallography Open Database", "slab": {"atoms": 12, "thickness_A": 17.1, "surface_cell": {"a": 3.9, "b": 3.9, "gamma": 90.0}}}, "ground_state": {"method": "r²SCAN", "program": "dft", "energy_above_hull_meV_per_atom": 53, "magnetic_order": "none"}, "run_times": {"this_property": ["The learned potential PET-OMat, first guess at the structure, which DFT may not use (6 atoms): 14 s on 4 vCPUs (AMD EPYC).", "The learned potential PET-OMat, screening and relaxations of candidate slabs, 3 runs (at most 112 atoms): from 27 s (1 face) to 4.0 min (12 faces) on 16 vCPUs (AMD EPYC), summing to 5.8 min.", "r²SCAN relaxation in a fixed cell, 4 runs (cell with vacuum): from 16 s (12 atoms, 100 k-points, 4 steps) to 8.8 min (48 atoms, 20 k-points, 13 steps) on 16 vCPUs (AMD EPYC), summing to 15 min.", "r²SCAN single point, 4 runs: from 29 s (12 atoms, 714 k-points) to 4.1 min (48 atoms, 42 k-points, cell with vacuum) on 16 vCPUs (AMD EPYC), summing to 10 min.", "r²SCAN single point, 3 runs: from 52 s (6 atoms, 1,568 k-points) to 2.2 min (6 atoms, 1,680 k-points) on 4 vCPUs (AMD EPYC), summing to 4.0 min.", "Together these used 8.6 vCPU-hours.", "These runs were for 4 cuts of its faces together."]}}